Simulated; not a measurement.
{"material": "amorphous SiO₂/largely crystalline HfO₂ with an oxide layer of 75% Gd and 25% Li", "family": "dipole layers between amorphous silica and largely crystalline hafnia", "design": {"dopant": "Gd", "codopant": "Li", "share": 25}, "added_cations_1e14_per_cm2": {"Gd": 5.44, "Li": 1.81}, "method": "Learned potentials made this structure. NEP89 quenched the two films, and PET-MAD relaxed them, and then, with every mass set to 25 u, melted the middle of the stack at 5000 K, held it at 3200 K for 4.5 ps, cooled it to 1400 K in 9 ps and then to 100 K, and relaxed it. r²SCAN in VASP at 420 eV (PAW, Γ point, dipole correction) then relaxed it for up to 12 steps, towards 0.12 eV/Å. Atoms tagged 0 stayed where the potentials put them, and those tagged 2 moved as one body. A threshold shift is the vacuum step of a blank, which is the same stack with a layer of HfO₂, less this stack's. The learned potential is poor for open 4f shells, so it melted Y in place of Gd, and only the DFT relaxation tells the two apart. There Gd is trivalent, with its 4f electrons held in the core, so their levels are left out of the gap. Our DFT code has no PAW file of Eu, Gd or Yb with 4f in the core, so VASP calculated these cells. The undoped ones are our DFT code's.", "check_against_measurements": "This method missed its check: for six elements, differences between mean shifts were 0.32 V off, where 0.25 was allowed and predicting no change gives 0.44. That supports a large change's direction, and not its size. The other quantities are unchecked. Measured with Gd alone, in other stacks: about −0.35 V from a cap of unknown dose, though +0.11 V without the gate's silicon overlayer (Caraveo-Frescas et al., Applied Physics Letters, 2012). No measured shift was compared for Li.", "limits": "There is no silicon channel, gate metal or fixed charge, and the layer was put at the interface by hand. The potentials have no explicit long-range electrostatics. PET-MAD's energies favour large dipoles more than r²SCAN's do, so it probably exaggerates differences between layers. The slab's free faces can set its gap. The melt's height is fixed by an assumed volume for each oxide, which the added thickness mostly repeats.", "note": "This is one small glass. Its step scatters from glass to glass by 0.6 to 1.2 V, depending on the layer, so only the mean of many is a prediction. A state's shares are of its weight inside VASP's PAW spheres, and another division would give other shares.", "zero_of_the_shifts": "The blank only adds HfO₂ to HfO₂, which should shift nothing, yet its vacuum step lies 0.26 ± 0.05 V from that of the stack with no layer, for an unknown cause. So the zero of these shifts is unsure by about that much, and those from the blank were mostly more negative than the measured ones.", "threshold_shift_of_all_cells_V": {"mean": -0.629, "standard_error": 0.085, "cells": 126, "mean_from_the_stack_with_no_layer": -0.366}, "r2SCAN": {"vacuum_step_hafnia_less_silica_eV": 0.998, "slab_gap_eV": 2.174, "highest_filled_state_shares": {"O": 0.94, "Si": 0.0, "Hf": 0.06, "Gd": 0.0, "Li": 0.0}, "lowest_empty_state_shares": {"O": 0.62, "Si": 0.3, "Hf": 0.0, "Gd": 0.05, "Li": 0.03}, "threshold_shift_V": -2.822, "largest_force_left_eV_per_angstrom": 0.093, "dopants": {"Gd": {"effective_coordination_number": 5.21, "oxygen_bond_angstrom": 2.274, "share_of_its_oxygens_on_Si": 0.38, "share_of_its_oxygens_on_Hf": 0.71}, "Li": {"effective_coordination_number": 2.48, "oxygen_bond_angstrom": 1.88, "share_of_its_oxygens_on_Si": 1.0, "share_of_its_oxygens_on_Hf": 0.17}}, "Si_O_Si_bridges": 41, "oxygens_on_one_Si": 13, "O_O_bonds": 0}, "structure_from_the_learned_potentials": {"cell_angstrom": [10.5, 10.5, 29.0], "elements": "O Si O O O O O O Si Si O O O Si O O O Si O O Si O O O Si Si O Si Si Si Si O O O O O O Si Si O Si O Si O O O O O Si Si O O O Si O O O Si O O Si O Si O O Si Si O O O O O Hf O O O Hf O O O O O O O O O Hf O Hf O O O O O O O Hf O O O O O Hf O Hf O O O Hf O Hf Hf Hf O O O Hf O Hf Hf O O O Hf Hf O Hf O Hf O O Hf O O O Hf O Hf Hf Hf O Hf O O O O O O Gd Li Gd O Gd Gd O O Gd O O O Li Gd", "tags": "110000110001111101010001101100011000100010010101110001001001010101101000212111222211222212122122111221111212222212121111211221222122111112122111111111111111111111", "positions_angstrom": [[9.394, 3.894, 12.251], [0.695, 1.309, 9.434], [7.84, 9.416, 5.82], [8.157, 5.403, 7.61], [1.144, 0.239, 6.067], [3.814, 4.537, 5.808], [9.711, 8.7, 10.398], [6.745, 0.915, 9.846], [5.002, 1.686, 6.343], [2.759, 5.348, 6.77], [5.724, 2.92, 5.597], [4.743, 4.688, 12.207], [5.231, 9.402, 10.715], [2.186, 1.373, 12.045], [7.296, 5.526, 11.952], [8.346, 8.654, 12.665], [7.448, 3.324, 9.118], [8.867, 5.248, 11.55], [1.737, 1.59, 8.189], [2.972, 0.289, 12.9], [8.158, 5.497, 5.982], [0.932, 2.723, 5.869], [3.029, 6.828, 6.189], [9.113, 5.111, 9.957], [1.201, 8.557, 14.205], [9.995, 9.21, 8.873], [1.06, 9.922, 15.058], [9.953, 2.416, 11.826], [6.322, 9.556, 6.386], [4.019, 7.942, 6.804], [8.679, 4.283, 8.66], [5.419, 5.909, 10.11], [2.748, 8.01, 14.118], [1.177, 5.092, 6.669], [6.14, 9.698, 8.004], [0.122, 8.522, 5.824], [10.417, 2.501, 10.238], [4.744, 5.787, 8.666], [5.435, 4.437, 6.051], [9.903, 0.354, 8.922], [5.712, 5.928, 11.719], [5.652, 0.36, 5.726], [0.051, 3.935, 6.447], [5.829, 2.291, 12.603], [9.838, 3.474, 7.842], [5.076, 3.005, 10.169], [8.956, 8.503, 7.86], [1.725, 0.742, 10.582], [1.609, 4.324, 15.48], [6.195, 2.358, 9.229], [4.578, 7.365, 8.241], [5.369, 8.294, 5.973], [9.338, 4.465, 5.493], [9.709, 8.137, 11.991], [8.583, 6.984, 5.582], [2.973, 9.179, 6.714], [5.481, 5.863, 15.324], [1.333, 9.26, 6.671], [5.412, 1.902, 7.888], [8.772, 1.38, 12.096], [9.041, 8.372, 6.238], [7.844, 3.116, 15.519], [1.845, 1.586, 6.57], [9.755, 6.507, 12.013], [5.596, 4.886, 7.614], [4.777, 3.086, 11.774], [5.924, 10.077, 9.529], [3.397, 1.702, 6.16], [0.574, 8.683, 12.681], [3.217, 5.222, 8.353], [0.969, 8.95, 8.228], [6.674, 5.241, 5.353], [6.409, 7.689, 23.221], [2.788, 4.994, 14.612], [10.365, 5.95, 23.594], [0.034, 4.398, 14.981], [10.19, 7.787, 19.491], [9.213, 2.18, 19.849], [2.307, 9.446, 23.642], [5.112, 9.438, 23.591], [2.625, 4.191, 21.818], [10.406, 4.202, 21.631], [2.622, 9.102, 17.107], [6.115, 9.911, 18.63], [2.308, 5.941, 23.636], [7.881, 0.692, 21.83], [6.407, 0.689, 23.218], [7.553, 9.443, 23.647], [9.675, 4.145, 19.379], [10.412, 0.693, 21.634], [8.164, 6.032, 15.603], [10.357, 2.454, 23.585], [2.631, 0.691, 21.826], [5.959, 0.181, 14.486], [5.162, 7.683, 21.633], [7.884, 7.696, 21.837], [4.46, 0.786, 19.181], [4.353, 4.109, 17.829], [1.075, 9.321, 19.444], [5.155, 4.188, 21.625], [2.301, 2.445, 23.636], [5.041, 8.442, 15.339], [7.64, 0.583, 19.114], [1.441, 6.758, 19.149], [2.64, 5.034, 18.559], [10.414, 7.707, 21.642], [3.809, 9.507, 19.966], [7.878, 4.197, 21.824], [3.746, 5.94, 22.108], [7.548, 2.443, 23.636], [8.996, 5.946, 22.121], [1.158, 4.195, 23.214], [2.826, 8.236, 18.776], [5.161, 0.685, 21.63], [6.248, 1.989, 19.343], [5.11, 5.934, 23.586], [6.087, 10.008, 16.434], [9.398, 1.116, 14.918], [0.588, 0.75, 19.466], [3.787, 6.795, 15.606], [5.106, 2.441, 23.583], [1.083, 3.849, 19.106], [1.59, 2.758, 15.925], [1.163, 7.696, 23.224], [1.158, 0.695, 23.219], [3.677, 6.748, 17.573], [3.747, 9.442, 22.113], [7.553, 5.939, 23.645], [8.991, 2.446, 22.111], [7.661, 8.865, 15.794], [10.363, 9.454, 23.605], [3.742, 2.442, 22.107], [3.906, 2.538, 20.063], [9.736, 7.722, 17.546], [10.493, 1.004, 17.514], [9.781, 2.65, 16.046], [0.205, 7.504, 14.979], [6.403, 4.19, 23.213], [9.99, 6.148, 16.275], [9.0, 9.446, 22.125], [2.632, 7.694, 21.829], [5.37, 3.97, 19.558], [3.91, 5.608, 19.989], [9.265, 6.022, 19.989], [9.042, 9.638, 19.852], [0.827, 2.062, 12.649], [2.367, 1.041, 18.733], [5.434, 7.248, 12.592], [7.442, 1.672, 13.914], [2.936, 4.534, 12.882], [6.778, 4.628, 16.648], [4.516, 0.76, 17.088], [2.345, 0.673, 16.539], [7.014, 7.385, 14.399], [7.088, 4.561, 18.786], [3.181, 2.718, 11.931], [9.574, 9.78, 16.196], [9.446, 4.329, 17.399], [1.541, 5.404, 16.732], [7.829, 0.61, 17.154], [8.315, 10.246, 11.523], [4.506, 9.359, 13.241]]}, "structure_after_r2SCAN": {"cell_angstrom": [10.5, 10.5, 29.0], "elements": "O Si O O O O O O Si Si O O O Si O O O Si O O Si O O O Si Si O Si Si Si Si O O O O O O Si Si O Si O Si O O O O O Si Si O O O Si O O O Si O O Si O Si O O Si Si O O O O O Hf O O O Hf O O O O O O O O O Hf O Hf O O O O O O O Hf O O O O O Hf O Hf O O O Hf O Hf Hf Hf O O O Hf O Hf Hf O O O Hf Hf O Hf O Hf O O Hf O O O Hf O Hf Hf Hf O Hf O O O O O O Gd Li Gd O Gd Gd O O Gd O O O Li Gd", "tags": "110000110001111101010001101100011000100010010101110001001001010101101000212111222211222212122122111221111212222212121111211221222122111112122111111111111111111111", "positions_angstrom": [[9.352, 3.801, 12.206], [0.714, 1.287, 9.441], [7.84, 9.416, 5.82], [8.157, 5.403, 7.61], [1.144, 0.239, 6.067], [3.814, 4.537, 5.808], [9.698, 8.66, 10.364], [6.718, 0.901, 9.838], [5.002, 1.686, 6.343], [2.759, 5.348, 6.77], [5.724, 2.92, 5.597], [4.707, 4.606, 12.15], [5.144, 9.386, 10.673], [2.17, 1.295, 12.054], [7.276, 5.417, 11.933], [8.372, 8.613, 12.6], [7.448, 3.324, 9.118], [8.846, 5.17, 11.544], [1.737, 1.59, 8.189], [2.946, 0.236, 12.937], [8.158, 5.497, 5.982], [0.932, 2.723, 5.869], [3.029, 6.828, 6.189], [9.119, 5.098, 9.948], [1.222, 8.291, 14.075], [9.995, 9.21, 8.873], [1.06, 9.641, 14.93], [9.963, 2.355, 11.774], [6.322, 9.556, 6.386], [4.019, 7.942, 6.804], [8.679, 4.283, 8.66], [5.452, 5.849, 10.075], [2.766, 7.771, 13.94], [1.177, 5.092, 6.669], [6.14, 9.698, 8.004], [0.122, 8.522, 5.824], [10.483, 2.521, 10.204], [4.744, 5.787, 8.666], [5.435, 4.437, 6.051], [9.903, 0.354, 8.922], [5.698, 5.822, 11.685], [5.652, 0.36, 5.726], [0.051, 3.935, 6.447], [5.786, 2.171, 12.562], [9.838, 3.474, 7.842], [5.056, 2.98, 10.148], [8.956, 8.503, 7.86], [1.707, 0.661, 10.579], [1.65, 4.054, 15.268], [6.195, 2.351, 9.236], [4.578, 7.365, 8.241], [5.369, 8.294, 5.973], [9.338, 4.465, 5.493], [9.721, 8.052, 11.948], [8.583, 6.984, 5.582], [2.973, 9.179, 6.714], [5.454, 5.668, 15.141], [1.333, 9.26, 6.671], [5.412, 1.902, 7.888], [8.813, 1.272, 11.918], [9.041, 8.372, 6.238], [7.912, 2.82, 15.35], [1.845, 1.586, 6.57], [9.726, 6.427, 11.994], [5.596, 4.886, 7.614], [4.741, 2.997, 11.76], [5.888, 10.071, 9.527], [3.397, 1.702, 6.16], [0.638, 8.533, 12.542], [3.217, 5.222, 8.353], [0.969, 8.95, 8.228], [6.674, 5.241, 5.353], [6.418, 7.31, 22.952], [2.798, 4.796, 14.418], [10.374, 5.571, 23.325], [0.073, 4.101, 14.758], [10.215, 7.401, 19.255], [9.227, 1.814, 19.607], [2.316, 9.068, 23.372], [5.121, 9.059, 23.321], [2.635, 3.812, 21.548], [10.415, 3.823, 21.362], [2.725, 8.685, 16.802], [6.151, 9.581, 18.466], [2.317, 5.562, 23.366], [7.891, 0.313, 21.561], [6.417, 0.31, 22.948], [7.563, 9.064, 23.378], [9.698, 3.784, 19.158], [10.422, 0.314, 21.365], [8.182, 5.713, 15.378], [10.367, 2.075, 23.316], [2.641, 0.312, 21.557], [5.993, -0.084, 14.374], [5.172, 7.304, 21.363], [7.893, 7.317, 21.567], [4.484, 0.424, 19.013], [4.379, 3.769, 17.582], [1.064, 8.961, 19.094], [5.164, 3.809, 21.355], [2.311, 2.066, 23.367], [5.053, 8.222, 15.236], [7.665, 0.27, 18.972], [1.465, 6.4, 18.925], [2.66, 4.67, 18.332], [10.423, 7.328, 21.372], [3.818, 9.123, 19.716], [7.887, 3.818, 21.555], [3.755, 5.561, 21.838], [7.558, 2.064, 23.367], [9.005, 5.567, 21.851], [1.167, 3.816, 22.945], [2.822, 7.886, 18.529], [5.17, 0.306, 21.36], [6.263, 1.65, 19.166], [5.12, 5.555, 23.317], [6.123, 9.725, 16.345], [9.451, 0.818, 14.761], [0.604, 0.384, 19.252], [3.782, 6.614, 15.476], [5.116, 2.062, 23.314], [1.093, 3.491, 18.848], [1.653, 2.489, 15.711], [1.173, 7.317, 22.955], [1.168, 0.316, 22.95], [3.709, 6.384, 17.415], [3.756, 9.063, 21.844], [7.563, 5.56, 23.376], [9.001, 2.068, 21.842], [7.669, 8.563, 15.738], [10.373, 9.075, 23.336], [3.751, 2.063, 21.837], [3.905, 2.186, 19.804], [9.76, 7.334, 17.325], [10.541, 0.759, 17.314], [9.857, 2.35, 15.868], [0.221, 7.199, 14.766], [6.413, 3.811, 22.943], [9.999, 5.803, 16.051], [9.009, 9.067, 21.856], [2.642, 7.315, 21.56], [5.383, 3.606, 19.319], [3.918, 5.212, 19.755], [9.289, 5.649, 19.735], [9.078, 9.282, 19.595], [0.811, 2.006, 12.627], [2.396, 0.632, 18.543], [5.425, 7.171, 12.473], [7.481, 1.389, 13.791], [2.826, 4.52, 12.654], [6.737, 4.313, 16.428], [4.56, 0.458, 16.935], [2.401, 0.38, 16.337], [7.014, 7.162, 14.285], [7.101, 4.2, 18.567], [3.145, 2.637, 11.859], [9.604, 9.47, 16.116], [9.489, 4.018, 17.178], [1.54, 5.102, 16.543], [7.84, 0.339, 17.012], [8.443, 10.114, 11.387], [4.505, 9.222, 13.165]]}, "run_times": ["melt and quench of 2 cells with the learned potential PET-MAD, 64 runs (162 atoms): 2,185 to 7,418 s each on 4 vCPUs (AMD EPYC, Intel Xeon).", "r²SCAN relaxation in VASP, 126 runs (162 atoms): 1,263 to 5,955 s each on 16 vCPUs (AMD EPYC, Intel Xeon).", "HSE06 single point in VASP, 4 runs (162 atoms): 1,555 to 2,656 s each on 16 vCPUs (AMD EPYC)."]}